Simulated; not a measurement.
{"formula": "CaAuSi", "space_group": "C2/m", "property": "orbital make-up of the electronic states", "method": {"name": "r²SCAN, with Löwdin's projections of the states", "program": "our DFT code", "known_error": "In our tests on 61 crystals, our DFT code and VASP agreed within 0.05 eV on a centre and 1 point on a share nine times in ten, but another choice of orbitals often changes a share by 10 to 60% of itself, and typically moves a centre by 0.1 eV, or by 0.3 for an early metal's d and 0.7 for a metal's p."}, "notes": ["Our DFT code projects the states on free atoms' orbitals, made orthogonal by Löwdin's method, and our own script averages over energy, so counts and shares are approximate.", "A shell's centre is the mean energy of the middle 80% of its filled states, over all its element's atoms, and its marks are the means around their 10% and 90% points. Its count includes its share of the bonds, so a formally empty shell has one too.", "Energies are from the Fermi level, and states are counted down to −12 eV, or −17 for Si 3p. A shell may have gaps between its marks, so its centre is a mean and needn't be a level. Weight in a distant band can pull a mark far out, and the centre too.", "Densities of states are of both spins, and are converged to about 5%, except beside narrow peaks and in dips. Those at the Fermi level are averaged over about 0.1 eV, so beside a steep edge they take in its tail.", "The rest of the states lies in shells that aren't named, such as most elements' outer s, or in no orbital, as between the atoms. Most metals' empty p shells aren't projected on, so their neighbours' counts and shares take in part of that weight.", "The empty d shell of Ca is projected on for the shares, and not for the counts.", "The d shell of Ca is wide enough to take in part of the neighbours' states, so its weight at the Fermi level can be too high.", "These states are calculated without spin–orbit coupling, which would split Au 5d."], "values": {"filled_shells": {"Au 5d": {"electrons_per_atom": 9.7, "centre_eV": -5.09, "lower_mark_eV": -6.0, "upper_mark_eV": -3.7}, "Si 3p": {"electrons_per_atom": 3.4, "centre_eV": -3.14, "lower_mark_eV": -6.6, "upper_mark_eV": -0.6}}, "states_at_the_fermi_level_per_eV_per_atom": 0.34, "mean_states_per_eV_per_atom_in_ranges_from_the_fermi_level": {"−1.5 to 0 eV": 0.41, "−0.3 to 0 eV": 0.35, "0 to 0.3 eV": 0.34, "0 to 1.5 eV": 0.26}, "shares_at_the_fermi_level_percent": {"Si 3p": 43, "Ca 3d": 30, "Au 5d": 8, "the rest": 20}, "states_at_the_fermi_level_per_eV_per_atom_of_its_element": {"Ca 3d": 0.3, "Au 5d": 0.081, "Si 3p": 0.43}}, "structure": {"cell": {"a": 10.455, "b": 4.376, "c": 7.28, "beta": 133.07}, "sites": [["Ca", "4i", 0.0479, 0, 0.3116], ["Au", "4i", 0.3145, 0, 0.2593], ["Si", "4i", 0.3512, 0, 0.9057]], "relaxed_in": "r²SCAN", "starting_structure": "a calculated one from the Alexandria database"}, "ground_state": {"method": "r²SCAN", "program": "our DFT code", "energy_above_hull_meV_per_atom": 45, "magnetic_order": "none"}, "notes_on_the_results": {"notes": ["Within 1.5 eV of the Fermi level the density of states, per eV and atom and averaged over about 0.1 eV, is highest (0.54) at −1.40 eV. It stays above half of that from −2.83 to +0.53 eV, which reaches beyond those 1.5 eV. Within 1.5 eV of the Fermi level it is lowest (0.14) at +1.05 eV.", "The remaining notes are on the crystal's structure and ground state.", "The crystal lies 45 meV per atom above another structure of this formula, one from OQMD in space group Imm2."]}, "run_times": {"this_property": ["Our DFT code, r²SCAN single point with density of states, 2 runs (6 atoms, 9×9×9 k-mesh, 17×17×17 k-mesh for the density of states): 20 to 52 s each on 16 vCPUs.", "Of these, the runs added for the analysis of the shells (methods run: r²SCAN) used 14 vCPU-minutes.", "Of these, the runs added for the analysis of the Fermi level (methods run: r²SCAN) used 5.3 vCPU-minutes.", "A calculation may also rest on runs that weren't added for it."]}}